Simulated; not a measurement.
{"formula": "ScNb5C5", "space_group": "C2/m", "property": "electric field gradients and quadrupole couplings", "method": {"name": "r²SCAN", "program": "dft", "known_error": "In our tests on 74 crystals, 83 quadrupole couplings of various elements lay typically 10% from the measured ones, and within 25% four times in five, though small ones can be far off."}, "notes": ["The gradients are for atoms at rest. Vzz is the tensor's principal value of largest size. A coupling is the size of eQVzz/h, for the isotope's tabulated quadrupole moment Q (Stone, IAEA, INDC(NDS)-0833, 2021). A site's number counts its element's sites in the structure's order."], "caution": "Some of these results are doubtful; see the notes after them.", "values": {"sites": {"Sc": {"Vzz_1e21_V_per_m2": 0.67, "asymmetry": 0.01, "isotope": "45Sc", "quadrupole_coupling_size_MHz": 3.57, "highest_NQR_line_MHz": 0.765}, "Nb1": {"Vzz_1e21_V_per_m2": 11.4, "asymmetry": 0.49, "Vzz_axis": "along b", "isotope": "93Nb", "quadrupole_coupling_size_MHz": 88.3, "highest_NQR_line_MHz": 14.4}, "Nb2": {"Vzz_1e21_V_per_m2": -4.53, "asymmetry": 0.43, "Vzz_axis": "towards a neighbouring C", "isotope": "93Nb", "quadrupole_coupling_size_MHz": 35.0, "highest_NQR_line_MHz": 5.75}, "Nb3": {"Vzz_1e21_V_per_m2": 3.99, "asymmetry": 0.66, "Vzz_axis": "towards a neighbouring C", "isotope": "93Nb", "quadrupole_coupling_size_MHz": 30.8, "highest_NQR_line_MHz": 4.95}, "C1": {"Vzz_1e21_V_per_m2": -0.53, "asymmetry": 0.48}, "C2": {"Vzz_1e21_V_per_m2": -0.27, "asymmetry": 1.0}, "C3": {"Vzz_1e21_V_per_m2": 0.44, "asymmetry": 0.13}}}, "structure": {"cell": {"a": 9.977, "b": 4.514, "c": 6.319, "beta": 108.59}, "sites": [["Sc", "2a", 0, 0, 0], ["Nb", "2c", 0, 0, 0.5], ["Nb", "4i", 0.3281, 0, 0.6699], ["Nb", "4i", 0.3298, 0, 0.1581], ["C", "2b", 0, 0.5, 0], ["C", "4i", 0.1679, 0, 0.3396], ["C", "4i", 0.1713, 0, 0.8315]], "relaxed_in": "r²SCAN", "starting_structure": "a calculated one from the Alexandria database"}, "ground_state": {"method": "r²SCAN", "program": "dft", "energy_above_hull_meV_per_atom": 40, "magnetic_order": "none"}, "notes_on_the_results": {"notes": ["By Löwdin's projections, Nb1's d orbitals hold 4.04 electrons, and dxy + dx²−y² − (dxz + dyz)/2 − dz² is −0.28, with z along the axis of Vzz; Nb2's d orbitals hold 3.93 electrons, and dxy + dx²−y² − (dxz + dyz)/2 − dz² is +0.06, with z along the axis of Vzz; Nb3's d orbitals hold 3.97 electrons, and dxy + dx²−y² − (dxz + dyz)/2 − dz² is −0.14, with z along the axis of Vzz. These counts move charge from anions to cations, so they compare only between sites with like neighbours, and to about 0.03 electron. A positive imbalance makes Vzz more positive, but uneven p orbitals, which aren't counted, often outweigh it.", "At Sc, C1, C2 and C3, a coarser mesh of k-points may change the gradient by up to a quarter, or by 0.04 × 10²¹ V/m² where it is small.", "Where the asymmetry is near 1, Vzz's sign and axis say little."]}, "run_times": {"this_property": ["r²SCAN single point with electric field gradients, 2 runs (11 atoms): 10 s (672 k-points) and 14 s (1,470 k-points) on 16 vCPUs (AMD EPYC).", "r²SCAN single point (11 atoms, 672 k-points): 12 s on 16 vCPUs (AMD EPYC).", "Together these used 9.6 vCPU-minutes."]}}